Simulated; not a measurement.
{"formula": "Cu7PS6", "space_group": "P2_13", "property": "orbital make-up of the electronic states", "method": {"name": "r²SCAN, with Löwdin's projections of the states", "program": "our DFT code", "known_error": "In our tests on 61 crystals, our DFT code and VASP agreed within 0.05 eV on a centre and 1 point on a share nine times in ten, but another choice of orbitals often changes a share by 10 to 60% of itself, and typically moves a centre by 0.1 eV, or by 0.3 for an early metal's d and 0.7 for a metal's p."}, "notes": ["Our DFT code projects the states on free atoms' orbitals, made orthogonal by Löwdin's method, and our own script averages over energy, so counts and shares are approximate.", "A shell's centre is the mean energy of the middle 80% of its filled states, over all its element's atoms, and its marks are the means around their 10% and 90% points. Its count includes its share of the bonds, so a formally empty shell has one too.", "Energies are from the valence-band top, and states are counted down to −12 eV, or −17 for P 3p and S 3p. A shell may have gaps between its marks, so its centre is a mean and needn't be a level. Weight in a distant band can pull a mark far out, and the centre too.", "The shares of the highest filled and the lowest empty state are means over any states that are degenerate with them. Those within 0.3 eV can differ, since a flatter band nearby can outweigh that state.", "The remaining notes are on the crystal's structure and ground state.", "r²SCAN puts Cu's and Ag's filled d levels too high, so such a compound's gap is typically 0.6 to 1.1 eV too narrow, and can close."], "caution": "Some of these results are doubtful; see the notes after them.", "structure": {"cell": {"a": 9.614}, "sites": [["Cu", "4a", 0.1095, 0.1095, 0.1095], ["Cu", "12b", 0.0133, 0.3446, 0.3238], ["Cu", "12b", 0.0251, 0.7663, 0.7464], ["P", "4a", 0.4948, 0.4948, 0.4948], ["S", "4a", 0.2402, 0.2402, 0.2402], ["S", "4a", 0.6192, 0.6192, 0.6192], ["S", "4a", 0.9811, 0.9811, 0.9811], ["S", "12b", 0.1198, 0.6377, 0.1175]], "relaxed_in": "r²SCAN", "starting_structure": "a calculated one from the Materials Project"}, "values": {"filled_shells": {"Cu 3d": {"electrons_per_atom": 9.8, "centre_eV": -1.94, "lower_mark_eV": -3.6, "upper_mark_eV": -0.8}, "P 3p": {"electrons_per_atom": 2.9, "centre_eV": null, "lower_mark_eV": null, "upper_mark_eV": -3.5}, "S 3p": {"electrons_per_atom": 4.7, "centre_eV": -4.46, "lower_mark_eV": -7.0, "upper_mark_eV": -0.8}}, "shares_within_0.3_eV_of_the_valence_band_top_percent": {"Cu 3d": 58, "S 3p": 36, "the rest": 6}, "shares_within_0.3_eV_of_the_conduction_band_bottom_percent": {"S 3p": 42, "Cu 3d": 15, "P 3p": 3, "the rest": 41}, "shares_of_the_highest_filled_state_percent": {"Cu 3d": 54, "S 3p": 42, "the rest": 4}, "shares_of_the_lowest_empty_state_percent": {"S 3p": 43, "Cu 3d": 17, "the rest": 40}}, "ground_state": {"method": "r²SCAN", "program": "our DFT code", "energy_above_hull_meV_per_atom": 46, "magnetic_order": "none"}, "notes_on_the_results": {"notes": ["Part of P 3p lies far down, among the s bands, which pull its lower mark down to −14.8 eV, and can pull its centre too, which comes out at −8.90 eV, so neither is given as a value.", "The rest of the states lies in shells that aren't named, such as most elements' outer s, or in no orbital, as between the atoms. At the conduction-band bottom it is so large that the named shells are a poor description. Most metals' empty p shells aren't projected on, so their neighbours' counts and shares take in part of that weight."]}, "run_times": {"this_property": ["Our DFT code, r²SCAN single point with density of states (56 atoms, 3×3×3 k-mesh, 6×6×6 k-mesh for the density of states): 4.5 min on 16 vCPUs (AMD EPYC)."]}}